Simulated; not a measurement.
{"formula": "C18H15CrNO3", "space_group": "P-1", "property": "point defect", "of": {"defect": "H vacancy", "site": ["H", "2i", 0.1826, 0.8096, 0.8476]}, "method": {"name": "HSE06 supercell at one k-point, with the atoms held where r²SCAN+rVV10 left them after a search in PBEsol, and corrected for its size", "program": "VASP 6.6.1, with our DFT code for the band gap and the permittivities, and pydefect 0.10.1 for the correction"}, "notes": ["In such a compound of Cr, HSE06's gap may be too wide as well as too narrow, and the levels' depths err with it.", "The remaining notes are on the crystal's structure and ground state.", "In a crystal of molecules, the gap in r²SCAN+rVV10 was typically 35 to 45% narrower than by G₀W₀ in our tests."], "caution": "Some of these results are doubtful; see the notes after them.", "structure": {"cell": {"a": 7.853, "b": 10.054, "c": 10.762, "alpha": 92.39, "beta": 110.73, "gamma": 107.06}, "sites": [["N", "2i", 0.0404, 0.3791, 0.2054], ["H", "2i", 0.0699, 0.9368, 0.4097], ["H", "2i", 0.0721, 0.1541, 1.0163], ["H", "2i", 0.1019, 0.6754, 0.0205], ["H", "2i", 0.0969, 0.0255, 0.8231], ["H", "2i", 0.117, 0.8557, 0.6132], ["H", "2i", 0.1569, 0.3247, 0.576], ["H", "2i", 0.1826, 0.8096, 0.8476], ["H", "2i", 0.2481, 0.7647, 0.449], ["H", "2i", 0.2201, 0.5085, 0.0619], ["H", "2i", 0.2597, 0.559, 0.7944], ["H", "2i", 0.2844, 0.3914, 0.8501], ["H", "2i", 0.35, 0.5381, 0.519], ["H", "2i", 0.4333, 0.6547, 0.3543], ["H", "2i", 0.4261, 0.6616, 0.1187], ["H", "2i", 0.4201, 0.3746, 0.2122], ["Cr", "2i", 0.292, 0.9383, 0.2351], ["C", "2i", 0.0058, 0.1729, 0.9147], ["C", "2i", 0.0201, 0.1004, 0.8066], ["C", "2i", 0.0285, 0.7603, 0.6321], ["C", "2i", 0.0636, 0.7353, 0.7633], ["C", "2i", 0.0733, 0.8768, 0.3253], ["C", "2i", 0.0955, 0.7295, 0.1069], ["C", "2i", 0.1221, 0.3393, 0.4718], ["C", "2i", 0.1744, 0.7801, 0.3476], ["C", "2i", 0.1859, 0.4744, 0.3056], ["C", "2i", 0.1878, 0.7059, 0.238], ["C", "2i", 0.2308, 0.4587, 0.4404], ["C", "2i", 0.3004, 0.6036, 0.2661], ["C", "2i", 0.359, 0.0306, 0.1084], ["C", "2i", 0.3459, 0.4902, 0.82], ["C", "2i", 0.3534, 0.5651, 0.1482], ["C", "2i", 0.3786, 0.1107, 0.3365], ["C", "2i", 0.468, 0.075, 0.6944], ["C", "2i", 0.4789, 0.4748, 0.1829], ["O", "2i", 0.3164, 0.0875, 0.6493], ["O", "2i", 0.4058, 0.0954, 0.0324], ["O", "2i", 0.434, 0.2221, 0.4]], "relaxed_in": "r²SCAN+rVV10", "starting_structure": "a measured one from the Crystallography Open Database"}, "values": {"host_band_gap_eV": 3.98, "stable_charges": [0, -1], "further_charges_may_be_stable": true, "transition_levels": [{"charges": "0/-1", "above_valence_band_eV": 3.25, "below_conduction_band_eV": 0.73}]}, "ground_state": {"method": "r²SCAN+rVV10", "program": "our DFT code", "energy_above_hull_meV_per_atom": 273, "magnetic_order": "none"}, "notes_on_the_results": {"notes": ["Charges from +3 to −1 were calculated, in a supercell of 152 atoms whose images lie 10.8 Å apart. There, at one mean-value k-point, away from Γ, VASP relaxed ten defect structures with PBEsol, and then, with r²SCAN+rVV10, the best at each charge that the defect held. A relaxation stops, often at its first step in the second functional, once it is predicted to gain under 4 meV more in the first or 8 meV in the second, and that gain is counted. One that runs out of steps may have up to 50 meV left. The size correction (after Kumagai and Oba) uses a static permittivity of 3.2 to 3.6 by axis. Of two sites it is on the one that is lowest at a charge of +1, by 0.44 eV in PBEsol. Its other charges were started only there, and on another site its levels may differ. Of the 15 sites that H has, only three were calculated.", "VASP then ran HSE06 on three of the defect's structures and on the perfect cell, with the atoms held. Those are the states that were stable in r²SCAN or might become so, and the hybrid hasn't tested any other charge. The valence-band top is the perfect cell's highest level, moved by r²SCAN's step from its k-point to the true top, and the gap of 4.0 eV is HSE06's by our DFT code.", "As the Fermi level rises through the gap, the defect's charge seems to go from 0 to −1. (0/−1) lies 3.25 eV above the valence-band top and 0.73 eV below the conduction-band bottom. No positive state was found to be stable in the gap (though the crossing (+1/0) lies only 0.43 eV inside the valence band).", "Counting from the valence-band top, the study from r²SCAN+rVV10's energies, in the same gap, has (0/−1) at 3.20 eV.", "At a charge of 0, with one unpaired electron and 67% of the atoms' spin on one C, its nearest C (at first 1.09 Å away) moves about 0.15 Å outwards. At a charge of −1, its nearest C (at first 1.09 Å away) moves by under 0.05 Å on average.", "At a charge of +1, HSE06 leaves a force of 1.6 eV/Å, net of any in the perfect cell, on an atom of a localised state that misses being stable by 0.43 eV, so that state might gain up to some tenths of an eV by relaxing.", "It didn't settle on every site, so a lower one may have been missed.", "The study in r²SCAN has these doubts, which the hybrid hasn't tested. A separate search, for the crystal's doping limits, found this defect lower, with a formation energy at the valence-band top of 4.73 eV at a charge of −1, though perhaps on another site. So a stable charge or a level may be missing or wrong here.", "The remaining notes are on the crystal's structure and ground state.", "Its volume ends 5% smaller than in the measured structure from which it began. The calculation leaves out thermal and zero-point expansion."], "on_the_method": {"known_error": "This sort of defect wasn't checked systematically, but donors' levels deeper than 0.1 eV were 0.3 eV from measured ones on average, and anion vacancies' 0.5 eV."}}, "run_times": {"this_property": ["Our DFT code, r²SCAN single point, 2 runs (76 atoms): 13 s (18 k-points) and 30 s (60 k-points) on 16 vCPUs (Intel Xeon).", "Our DFT code, r²SCAN single point with band energies, 3 runs (76 atoms): from 33 s (18 k-points, bands at 30 k-points) to 82 s (18 k-points, bands at 96 k-points) on 16 vCPUs (Intel Xeon), summing to 2.5 min.", "Our DFT code, HSE06 single point with band energies (76 atoms, 12 k-points, bands at 2 k-points): 4.7 min on 32 vCPUs (Intel Xeon).", "Our DFT code, r²SCAN DFPT Γ-point phonons, permittivity and Born charges with their ground state (76 atoms, 18 k-points, further k-points of its own for the field's response): 5.8 min on 16 vCPUs (Intel Xeon).", "pydefect, finite-size charge corrections, 11 runs: 2 s each on 4 vCPUs, summing to 22 s.", "Its runs, timed or not, include those on the perfect crystal, and the semilocal search for the defect's structures."]}}